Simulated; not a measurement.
{"formula": "La2Pt3", "space_group": "Fdd2", "property": "relaxed structure and formation energy", "method": {"name": "r²SCAN", "program": "our DFT code", "known_error": "On alloys and other crystals with few anions or none in our tests, it missed measured formation enthalpies by 0.05 eV per atom and volumes by 1.5% on average. Its competing phases and elements may have used any of our builds. Put on one zero, their energies agreed within 0.13 meV per atom in nine of ten, but about one magnetic run in fifty ended in another state."}, "notes": ["The values with spin–orbit coupling rest on a further run, with no atom moved. All the others leave it out. In our tests on six compounds, our DFT code and VASP differed by 0.01 eV per atom on average in the coupling's effect on the formation energy.", "The hull is built from a list of measured and predicted phases of these elements, in the same method. Most of those were relaxed by a learned potential and then loosely by DFT, which in a few left the potential's cell as it was.", "In our tests the cohesive energies of 22 transition metals missed by 0.4 eV per atom on average, and a compound carries its elements' errors in proportion.", "The states at the Fermi level are averaged over about 0.1 eV.", "A label such as Pt1 counts that element's sites, in the structure's order.", "The formation energy is relative to double hcp La and fcc Pt."], "structure": {"cell": {"a": 9.715, "b": 15.923, "c": 5.792}, "sites": [["La", "16b", 0.0773, 0.2009, 0], ["Pt", "8a", 0, 0, 0.1636], ["Pt", "16b", 0.0655, 0.1228, 0.5063]], "relaxed_in": "r²SCAN", "before_relaxation": {"source": "a calculated one from the Alexandria database", "space_group": "Fdd2", "cell": {"a": 9.814, "b": 15.719, "c": 5.872}, "sites": [["La", "16b", 0.0761, 0.2002, 0], ["Pt", "8a", 0, 0, 0.1554], ["Pt", "16b", 0.063, 0.1225, 0.5048]]}}, "values": {"formation_energy_eV_per_atom": -1.164, "energy_above_hull_meV_per_atom": 47, "cohesive_energy_eV_per_atom": 6.14, "band_gap_eV": 0.0, "states_at_fermi_level_per_eV_per_atom": 0.44, "unenhanced_sommerfeld_coefficient_mJ_per_K2_per_mol_of_atoms": 1.05, "density_g_per_cm3": 12.8, "volume_Å3_per_atom": 22.4, "magnetic_order": "none", "formation_energy_with_spin_orbit_eV_per_atom": -1.126, "band_gap_with_spin_orbit_eV": 0.0, "states_at_fermi_level_with_spin_orbit_per_eV_per_atom": 0.4, "dimensions_of_bonding": 3, "is_polar": true, "nearest_neighbours_Å": {"Pt–Pt": 2.76, "La–Pt": 2.95}, "neighbours": {"La": "9 Pt at 2.95 to 3.42 Å and 5 La (2 at 3.62, 1 at 3.70 and 2 at 3.72 Å)", "Pt1": "4 Pt (2 at 2.76 and 2 at 2.86 Å) and 6 La (2 at 3.03, 2 at 3.31 and 2 at 3.42 Å)", "Pt2": "4 Pt (1 at 2.76, 2 at 2.83 and 1 at 2.86 Å) and 6 La at 2.95 to 3.25 Å"}, "lowest_mixture_of_other_formulas": [{"formula": "La3Pt4", "space_group": "R-3", "share_of_atoms": 0.77, "formation_energy_eV_per_atom": -1.23, "structure_is_from": "the Materials Project"}, {"formula": "La7Pt16", "space_group": "I-42m", "share_of_atoms": 0.23, "formation_energy_eV_per_atom": -1.148, "structure_is_by_analogy": true}], "energy_above_that_mixture_meV_per_atom": 47}, "notes_on_the_results": {"notes": ["DFT reaches this structure both by itself and after a learned potential has taken the relaxation's first steps. No distortion of lower symmetry was looked for, except any that an order of spins or orbitals brings, so the crystal may be unstable against one.", "Another structure of this formula, one from Alexandria in space group Immm, lies 11 meV per atom below the crystal. That structure has a formation energy of −1.175 eV per atom and 23.0 Å³ per atom, and is listed with 5 atoms in its primitive cell. On its own mesh of k-points, that structure's gap is zero in r²SCAN.", "No lower state came from starting with parallel spins."]}, "run_times": {"relaxation_and_ground_state": ["The learned potential PET-MAD, first guess at the structure, which DFT may not use (10 atoms): 18 s on 4 vCPUs (AMD EPYC).", "Our DFT code, r²SCAN single point, 6 runs (10 atoms): from 25 s (135 k-points, light settings) to 82 s (448 k-points) on 4 vCPUs (Intel Xeon), summing to 4.6 min.", "Our DFT code, r²SCAN relaxation (10 atoms, 192 k-points, 7 steps): 28 s on 16 vCPUs (Intel Xeon).", "Our DFT code, r²SCAN relaxation (10 atoms, 75 k-points, 7 steps): 59 s on 4 vCPUs (Intel Xeon).", "Our DFT code, r²SCAN single point with band energies (10 atoms, 245 k-points, bands at 198 k-points): 24 s on 16 vCPUs (Intel Xeon).", "Our DFT code, r²SCAN single point with density of states (10 atoms, 5×5×5 k-mesh, 10×10×10 k-mesh for the density of states): 19 s on 16 vCPUs (Intel Xeon).", "Our DFT code, r²SCAN+SOC single point with density of states (10 atoms, 5×5×5 k-mesh, 10×10×10 k-mesh for the density of states): 1.9 min on 16 vCPUs (Intel Xeon).", "Together these used 74 vCPU-minutes."]}}